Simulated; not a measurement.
{"title": "SF₄ breaking the Si–O back bond of (*O)₂SiF₂, on α-cristobalite SiO₂(101) with 4.9 single silanols per nm² (after 1 HF)", "sort": "cleavage of a back bond", "process": "chemical etching, by neutral molecules or atoms in a vacuum, with no ions, light or solvent", "equation": "(*O)₂SiF₂ + SF₄(g) → (*O)SiF₃ + *OSF₃", "notation": "A star marks an atom that is bound to the rest of the solid, a dot a dangling bond, and (g) one molecule or atom in the gas.", "surface": "α-cristobalite SiO₂(101) with 4.9 single silanols per nm². On the reacting Si atom, F took the place of OH. The surface had already been through (*O)₃SiF + HF(g) → (*O)₂SiF₂ + *OH. Each earlier step gave the lowest such product that a search found, whatever its barrier.", "molecules": ["SF₄, sulfur tetrafluoride"], "series": [{"series": "A molecule breaks one of a surface atom's bonds (the proton's relay: none; the surface: α-cristobalite SiO₂(101) with 4.9 single silanols per nm²; the site: 1; the bond: to *O (a back bond); the atom's end groups: F₂; the atom's bonds to the solid: 2; the earlier steps: 1 × HF)", "what_changes": "the etchant", "here": "SF₄"}, {"series": "A molecule breaks one of a surface atom's bonds (the etchant: SF₄; the proton's relay: none; the atom's end groups: F₂; the atom's bonds to the solid: 2; the earlier steps: 1 × HF; the kind of bond: one to the solid)", "what_changes": "the surface and its site", "here": "α-cristobalite SiO₂(101) with 4.9 single silanols per nm²; site 1; (*O)₂SiF₂; bond to *O (a back bond)"}, {"series": "A molecule breaks one of a surface atom's bonds (the etchant: SF₄; the proton's relay: none; the surface: α-cristobalite SiO₂(101) with 4.9 single silanols per nm²; the site: 1; the atom's end groups at first: F; the kind of bond: one to the solid; the earlier steps' gas: HF)", "what_changes": "the number of earlier steps on that atom", "here": "1, (*O)₂SiF₂, bond to *O (a back bond)"}], "method": {"slab": "The slab was cut from the bulk crystal, with two sheets of tetrahedra. Its lowest layers are held at the bulk's places, and their cut bonds are capped with H. Its top was annealed with the learned potential PET-MAD-S 1.6, and r²SCAN+rVV10 then chose among several forms. For this record DFT relaxed all but the 40 held atoms of the slab's 113 (Si₃₂H₁₆O₆₃F₂), in a periodic cell of 12.86 by 12.86 Å at 99° (1.63 nm²) that is 25 Å high. The cell's sides and the held atoms' places were set beforehand, with our DFT code, another plane-wave PAW code.", "dft": "Plane-wave PAW DFT in VASP 6.6.1, with a cutoff of 500 eV, the Γ point alone, Gaussian smearing of 0.01 eV and a dipole correction. Each gas is one molecule in a box, at the same cutoff. The PAW datasets are VASP's F_GW_new, H_GW, O_GW_new, S_h and Si, whose projectors are applied in real space on slabs. Structures were converged on r²SCAN+rVV10's own forces, to 0.03 eV/Å unless a doubt says otherwise, by our optimiser, in which a learned potential only chooses the next point. Each energy is then a single point from a fresh start, with its total moment held at a whole number. Where a closed shell on a slab had orbitals that polarise easily, or a narrow gap, a start with opposed moments was tried too, and a triplet if that won, if the gap was narrow or, in r²SCAN+rVV10, if one atom had filled and empty levels close together. A molecule with a small gap was tried at other total moments. Other methods began from r²SCAN+rVV10's moments, and on a slab kept an open shell's total. The lowest state is given, and that search can miss a lower one. The values in HSE06-D3(BJ), rev-vdW-DF2 and RPBE are such single points on r²SCAN+rVV10's structures, and not those methods' own minima or saddles. RPBE has no dispersion term, so can put a state that dispersion binds, as it does a large adsorbed molecule, far too high. Short launches in RPBE start each run, seed its spins, and print the charges of r²SCAN+rVV10's orbitals, which they then hold still. Their energies and forces, of which VASP can warn, aren't used. HSE06's exact exchange is on VASP's coarser grid (PRECFOCK = Fast), which by an estimate puts about 1% of such cases off by 0.02 to 0.05 eV, or over 10% of a small value.", "search": "Paths were searched with the potential PET-MAD (PET-MAD-S 1.6, learned from r²SCAN without spin), with D3(BJ) added. From 4 choices of reacting atoms it relaxed 173 poses with the bonds half made, tried to climb from 24 of them to saddles, and drove the bonds from 16 other starts, and found 31 paths, repeats included. 9 of the lowest paths were then tried in DFT. The record gives one that runs downhill from the gas if there is one, and otherwise the lowest, preferring those without side reactions. Each saddle has a negative curvature in DFT, and was followed down on both sides. A lower path, or another reaction altogether, may exist. Any barrier between the gas and the path's start wasn't searched for in DFT. Beside those counts, a second search from 32 new starts, with another learned potential, offered DFT two further paths. The lowest product was also sought by a second search, from new starts.", "clusters": "A value “on a cluster” is the slab's in HSE06-D3(BJ), plus the named method's less HSE06-D3(BJ)'s on H8F6O3SSi3, which is cut from each structure around the reacting atoms, with H on its 7 cut bonds. A gas is its own cluster. Those runs are PySCF's, all-electron and scalar-relativistic (X2C), with density fitting and no counterpoise correction. The functionals are in x2c-TZVPPall with added diffuse functions, and the VV10 and rVV10 terms are evaluated on densities that were converged without them. Whatever the cluster leaves out, such as most of a molecule's binding by dispersion, stays the hybrid's. As a test of the cut, the change from r²SCAN+rVV10 to HSE06-D3(BJ) in the barrier differs by 0.01 eV between cluster and slab, or 1% of that value. In six steps of deposition, ωB97M-V's values on a cluster lay a mean 0.07 eV (6%) from its values on the whole slab in our DFT code, mostly binding more, and 0.19 eV (25%) for one adsorption.", "zero_point_terms": "They are harmonic, from the vibrations of 11 atoms at and around the reacting bonds, with all the others held. DFT's are from central differences of 0.03 Å, which soften the turning of an X–H, so that a free H₂'s or HF's reads up to about 200i cm⁻¹. "}, "known_errors": ["Where 17 saddles from the same search were set against experiments, mostly for small molecules on silicon and metals, r²SCAN+rVV10's energy from the gas was off by 0.38 eV on average (70% of their mean size), and too low in 16. Against seven measured activation energies of eliminations from silanes, halodisilanes and germanes in the gas, r²SCAN+rVV10 with zero-point terms was off by 0.18 eV on average (8%), and missed our mark on the changes between like reactions (0.28 eV off, or about 100% of their mean size). On those molecules ωB97M-V (7%) and CCSD(T) (5%) met our marks. The highest step of one atom's removal didn't predict the measured activation energies of eight whole etches of Si and SiO₂, and missed our mark. Three of those, all by halogens or their atoms, had a stage for which no path to a stable product was found, and the other five were off by 0.8 eV on average (about 80%). These checks, and any counts of repeated searches, are from calculations in our DFT code, another code. The quickest 26 of 28 steps that were searched afresh in both codes had the same sort of outcome, though in one a search found only a part of the path. Their r²SCAN+rVV10 barriers and other energies differed by a mean 0.018 eV (under 2%), and by at most 0.05 eV but for two reaction energies (0.13 and 0.28 eV), whose searches probably found different products. The other 2 weren't compared.", "In a random 44 steps with a whole barrier, a harder search from another seed moved that by a mean 0.04 eV (3%), and lowered no highest saddle by over 0.05 eV, but in two it found only a barrier 0.3 or 0.5 eV (5 or 48%) higher. Of eight with a partial or stray path, it lowered one by 1.05 eV (75% of those barriers' mean). Of 11 with no barrier, it gave a saddle in one. ", "Energies are electronic ones, extrapolated to no smearing, with no zero-point, thermal or entropy terms and no spin–orbit coupling. They hold for this slab and coverage, and the slab's size wasn't varied for this case.", "A surface that earlier steps prepared may not be in its lowest form. "], "reacting_bonds": {"mechanism_searched": "The reacting Si atom gains F, and the O atom from which it parts gains SF₃.", "site_and_mechanism": "directly", "bonds_to_form": ["Si81–F117", "O85–S114"], "bonds_to_break": ["F117–S114", "Si81–O85"]}, "outcome": "Two saddles were found on the path.", "values": [{"quantity": "barrier", "definition": "The energy of saddle 2 less that of the adsorbed complex. It's the path's largest rise from a minimum to a later saddle. The path itself starts 0.13 eV above the latter, and no barrier between those two was calculated.", "eV": {"r²SCAN+rVV10": 1.13, "HSE06-D3(BJ)": 1.28, "rev-vdW-DF2": 1.22, "RPBE": 1.72, "ωB97M-V on a cluster": 1.18}, "agreement": "The slab's 3 methods with dispersion span 0.15 eV, or 13% of r²SCAN+rVV10's value.", "zero_point_term_to_add_eV": {"r²SCAN+rVV10": 0.01}}, {"quantity": "saddle's energy from the gas", "definition": "The energy of saddle 2 less that of the reactants apart. It's negative where the saddle lies below the gas's level.", "eV": {"r²SCAN+rVV10": 0.59, "HSE06-D3(BJ)": 0.81, "rev-vdW-DF2": 0.74, "RPBE": 1.81, "ωB97M-V on a cluster": 0.72}, "agreement": "The slab's 3 methods with dispersion agree on the sign, and span 0.22 eV, or 37% of r²SCAN+rVV10's value. RPBE, without dispersion, has the same sign as r²SCAN+rVV10.", "zero_point_term_to_add_eV": {"r²SCAN+rVV10": 0.02}}, {"quantity": "reverse barrier", "definition": "The energy of saddle 2 less that of the path's end. It's the largest such rise on the way back from the path's end.", "eV": {"r²SCAN+rVV10": 0.28, "HSE06-D3(BJ)": 0.33, "rev-vdW-DF2": 0.25, "RPBE": 0.36, "ωB97M-V on a cluster": 0.25}, "agreement": "The slab's 3 methods with dispersion span 0.08 eV, or 29% of r²SCAN+rVV10's value.", "zero_point_term_to_add_eV": {"r²SCAN+rVV10": -0.01}}, {"quantity": "largest rise", "definition": "Each method's own largest rise from one state to a later one, between the reactants and the products, among the states that it calculated. In r²SCAN+rVV10 it's from the adsorbed complex to saddle 2.", "eV": {"r²SCAN+rVV10": 1.13, "HSE06-D3(BJ)": 1.28, "rev-vdW-DF2": 1.22, "RPBE": 1.81, "ωB97M-V on a cluster": 1.18}, "agreement": "The slab's 3 methods with dispersion span 0.15 eV, or 13% of r²SCAN+rVV10's value.", "zero_point_term_to_add_eV": {"r²SCAN+rVV10": 0.01}}, {"quantity": "adsorption energy", "definition": "The energy of the adsorbed complex less that of the reactants apart. It's negative where the gas binds, before it reacts. Only places near the reacting sites were searched.", "eV": {"r²SCAN+rVV10": -0.54, "HSE06-D3(BJ)": -0.47, "rev-vdW-DF2": -0.47, "RPBE": 0.09, "ωB97M-V on a cluster": -0.46}, "agreement": "The slab's 3 methods with dispersion agree on the sign, and span 0.07 eV, or 13% of r²SCAN+rVV10's value. RPBE, without dispersion, has the opposite sign to r²SCAN+rVV10.", "zero_point_term_to_add_eV": {"r²SCAN+rVV10": 0.02}}, {"quantity": "reaction energy", "definition": "The energy of the path's end less that of the reactants apart. It's negative where the step releases energy. The product is the minimum in which this path ends, and may not be the lowest.", "eV": {"r²SCAN+rVV10": 0.31, "HSE06-D3(BJ)": 0.48, "rev-vdW-DF2": 0.49, "RPBE": 1.45, "ωB97M-V on a cluster": 0.47}, "agreement": "The slab's 3 methods with dispersion agree on the sign, and span 0.18 eV, or 58% of r²SCAN+rVV10's value. RPBE, without dispersion, has the same sign as r²SCAN+rVV10.", "zero_point_term_to_add_eV": {"r²SCAN+rVV10": 0.03}}, {"quantity": "reaction energy to the lowest product found", "definition": "The same equation's energy, to the lowest product of a separate search over sites and conformers, which a learned potential proposed and DFT relaxed. No path to that product was calculated. This case's series take this value. Its route or site: directly. In it O78 is bonded to S114 and Si54; Si81 is bonded to F112, F117, F111 and O85; S114 is bonded to O78, F115, F116 and F118; F117 is bonded to Si81.", "eV": {"r²SCAN+rVV10": -0.15, "HSE06-D3(BJ)": 0.06, "rev-vdW-DF2": 0.01, "RPBE": 0.96}, "agreement": "The slab's 3 methods with dispersion disagree on the sign, and span 0.21 eV, or 140% of r²SCAN+rVV10's value. RPBE, without dispersion, has the opposite sign to r²SCAN+rVV10."}], "rate_constants": {"about": "log₁₀ of rates in s⁻¹ over one saddle at one site, by harmonic transition-state theory. Each takes its method's energies, and r²SCAN+rVV10's quantum vibrations of the atoms that the zero-point terms cover, with those under 50 cm⁻¹ raised to that. The spread is that of the methods with dispersion. It isn't the whole error, since tunnelling, other paths, anharmonic motion and the other atoms' entropy are left out. None is given where a barrier is too low for the theory, or from a molecule that the method binds by under 3kT. They haven't been checked against measurements, and aren't rates of growth or etching.", "tables": [{"of": "From the gas over saddle 2. It's for a free site and an ideal gas at 1 Torr, and holds while adsorbed molecules mostly desorb again. None is given where they would mostly fill the site. ", "rates": [{"celsius": 25, "log10_per_second": {"r²SCAN+rVV10": -11.1, "HSE06-D3(BJ)": -14.9, "rev-vdW-DF2": -13.7, "RPBE": -31.7, "ωB97M-V on a cluster": -13.3}, "spread_in_decades": 3.8}, {"celsius": 250, "log10_per_second": {"r²SCAN+rVV10": -6.5, "HSE06-D3(BJ)": -8.6, "rev-vdW-DF2": -8.0, "RPBE": -18.2, "ωB97M-V on a cluster": -7.7}, "spread_in_decades": 2.1}, {"celsius": 600, "log10_per_second": {"r²SCAN+rVV10": -3.8, "HSE06-D3(BJ)": -5.1, "rev-vdW-DF2": -4.7, "RPBE": -10.9, "ωB97M-V on a cluster": -4.6}, "spread_in_decades": 1.3}]}, {"of": "From the adsorbed complex over saddle 2. The molecule can desorb instead, so this doesn't rank gases by how readily they react. ", "rates": [{"celsius": 25, "log10_per_second": {"r²SCAN+rVV10": -8.0, "HSE06-D3(BJ)": -10.5, "rev-vdW-DF2": -9.5, "RPBE": null, "ωB97M-V on a cluster": -8.8}, "spread_in_decades": 2.5}, {"celsius": 250, "log10_per_second": {"r²SCAN+rVV10": 0.1, "HSE06-D3(BJ)": -1.4, "rev-vdW-DF2": -0.7, "RPBE": null, "ωB97M-V on a cluster": -0.4}, "spread_in_decades": 1.5}, {"celsius": 600, "log10_per_second": {"r²SCAN+rVV10": 4.4, "HSE06-D3(BJ)": 3.5, "rev-vdW-DF2": 3.9, "RPBE": null, "ωB97M-V on a cluster": 4.1}, "spread_in_decades": 0.9}]}, {"of": "Backwards from the path's end over saddle 2. ", "rates": [{"celsius": 25, "log10_per_second": {"r²SCAN+rVV10": 7.3, "HSE06-D3(BJ)": 6.5, "rev-vdW-DF2": 7.8, "RPBE": 6.0, "ωB97M-V on a cluster": 7.9}, "spread_in_decades": 1.4}, {"celsius": 250, "log10_per_second": {"r²SCAN+rVV10": 9.3, "HSE06-D3(BJ)": 8.8, "rev-vdW-DF2": 9.5, "RPBE": 8.5, "ωB97M-V on a cluster": 9.6}, "spread_in_decades": 0.8}, {"celsius": 600, "log10_per_second": {"r²SCAN+rVV10": 10.3, "HSE06-D3(BJ)": 10.0, "rev-vdW-DF2": 10.5, "RPBE": 9.9, "ωB97M-V on a cluster": 10.5}, "spread_in_decades": 0.5}]}]}, "states": {"about": "All of these are r²SCAN+rVV10's, unless a key names another method. An atom's number is its place in the cell, and a bonded neighbour is any atom within about 1.3 times the sum of the covalent radii, which at a saddle can be a mere contact. Energies count from the surface before the step, with any arriving gas far away. An imaginary wavenumber is from DFT's curvature along a direction that the optimiser's model gave, so its size is roughly a lower limit. A slab's gap and edges are those of the whole thin slab at its k-points, surface states and underside included, so they aren't the material's own. Where a molecule has no bound empty level, its LUMO is a state of its box. The dipole is the whole cell's, and is positive where its positive end is on top. Bader's charges are from VASP's smooth valence density, in basins that critic2 found, and in tests lay up to 0.23 e from those of our DFT code (about 6% of Si's, and 10% of H's). ", "in_order": [{"state": "the surface before the step", "is": "a minimum", "lengths_Å": {"Si81–O85": 1.6}, "bonded_neighbours_Å": {"Si81": "F112 1.57, F111 1.58, O85 1.60, O78 1.60", "O85": "Si81 1.60, Si61 1.61"}, "bader_charges_e": {"Si81": 3.28, "O85": -1.62}, "gap_eV": {"r²SCAN+rVV10": 6.62, "HSE06-D3(BJ)": 7.72}, "band_edges_from_the_vacuum_eV": {"r²SCAN+rVV10": {"highest_filled": -8.2, "lowest_empty": -1.59}, "HSE06-D3(BJ)": {"highest_filled": -9.16, "lowest_empty": -1.44}}, "dipole_e_Å": -0.18, "angles_deg": {"Si81–O85–Si61": 159}}, {"state": "the arriving gas", "is": "a molecule of SF₄", "lengths_Å": {"F117–S114": 1.67}, "bonded_neighbours_Å": {"S114": "F115 1.56, F116 1.56, F117 1.67, F118 1.67", "F117": "S114 1.67"}, "bader_charges_e": {"S114": 2.6, "F117": -0.65}, "homo_lumo_gap_eV": {"r²SCAN+rVV10": 5.7, "HSE06-D3(BJ)": 7.05}}, {"state": "the adsorbed complex", "is": "a minimum off the path, the lowest that was found with the gas whole, which may lie at another site", "energy_eV": -0.54, "lengths_Å": {"F117–S114": 1.81, "F117–H103": 1.78, "F117–H110": 1.92}, "bonded_neighbours_Å": {"H103": "O99 0.97", "H110": "O107 0.97", "S114": "F116 1.55, F115 1.56, F118 1.63, F117 1.81", "F117": "S114 1.81"}, "bader_charges_e": {"H103": 0.69, "H110": 0.7, "S114": 2.59, "F117": -0.66, "sum over the atoms from the gas": -0.02}, "gap_eV": {"r²SCAN+rVV10": 5.09, "HSE06-D3(BJ)": 6.49}, "dipole_e_Å": -0.17}, {"state": "the path's start", "is": "a minimum", "energy_eV": -0.42, "lengths_Å": {"Si81–F117": 3.8, "O85–S114": 4.21, "F117–S114": 1.74, "Si81–O85": 1.59}}, {"state": "saddle 1", "is": "a saddle", "energy_eV": 0.54, "lengths_Å": {"Si81–F117": 1.75, "O85–S114": 2.34, "F117–S114": 2.21, "Si81–O85": 1.79}, "angles_deg": {"S114–F117–Si81": 98, "O85–Si81–F117": 85, "F117–S114–O85": 63, "Si81–O85–S114": 92}, "bonded_neighbours_Å": {"Si81": "F111 1.64, F112 1.65, F117 1.75, O78 1.67, O85 1.79, O57 2.08", "O85": "Si61 1.62, Si81 1.79", "S114": "F115 1.53, F118 1.57, F116 1.57", "F117": "Si81 1.75"}, "bader_charges_e": {"Si81": 3.3, "O85": -1.52, "S114": 2.61, "F117": -0.78, "sum over the atoms from the gas": -0.09}, "gap_eV": {"r²SCAN+rVV10": 4.38, "HSE06-D3(BJ)": 5.68}, "dipole_e_Å": 0.1, "other_bonds_since_the_reactants": "O57–Si81 formed"}, {"state": "intermediate 1", "is": "a minimum", "energy_eV": 0.4, "lengths_Å": {"Si81–F117": 1.68, "O85–S114": 2.18, "F117–S114": 2.44, "Si81–O85": 1.86}, "other_bonds_since_the_reactants": "O57–Si81 formed"}, {"state": "saddle 2", "is": "a saddle", "energy_eV": 0.59, "lengths_Å": {"Si81–F117": 1.61, "O85–S114": 1.83, "F117–S114": 2.62, "Si81–O85": 2.61}, "angles_deg": {"S114–F117–Si81": 100, "O85–Si81–F117": 70, "F117–S114–O85": 68, "Si81–O85–S114": 94}, "bonded_neighbours_Å": {"Si81": "F117 1.61, F112 1.61, F111 1.62, O78 1.63, O57 2.06", "O85": "Si61 1.64, S114 1.83", "S114": "F115 1.56, F118 1.57, F116 1.65, O85 1.83", "F117": "Si81 1.61"}, "bader_charges_e": {"Si81": 3.28, "O85": -1.35, "S114": 2.51, "F117": -0.83, "sum over the atoms from the gas": -0.28}, "gap_eV": {"r²SCAN+rVV10": 5.24, "HSE06-D3(BJ)": 6.65}, "dipole_e_Å": -0.34, "other_bonds_since_the_reactants": "O57–Si81 formed"}, {"state": "the path's end", "is": "a minimum", "energy_eV": 0.31, "lengths_Å": {"Si81–F117": 1.57, "O85–S114": 1.72, "F117–S114": 2.58, "Si81–O85": 3.54}, "bonded_neighbours_Å": {"Si81": "F117 1.57, F112 1.58, F111 1.58, O78 1.59", "O85": "Si61 1.63, S114 1.72", "S114": "F115 1.57, F118 1.58, F116 1.69, O85 1.72", "F117": "Si81 1.57"}, "bader_charges_e": {"Si81": 3.28, "O85": -1.35, "S114": 2.5, "F117": -0.83, "sum over the atoms from the gas": -0.3}, "gap_eV": {"r²SCAN+rVV10": 5.47, "HSE06-D3(BJ)": 6.8}, "dipole_e_Å": -0.26}]}, "structures": {"about": "Positions in Å of the reacting groups and the atoms that hold them, with the vacuum along +z. The minima and saddles are r²SCAN+rVV10's. The slab is periodic in its plane, so two bonded atoms may be printed a cell apart.", "the path's start": "O57 5.16 11.16 11.43; Si61 7.34 14.16 11.86; O78 3.60 13.35 12.44; Si81 4.80 13.28 13.49; O85 6.25 13.52 12.85; F111 4.53 14.38 14.58; F112 4.76 11.90 14.26; S114 8.83 14.58 16.00; F115 8.38 13.26 15.30; F116 7.88 14.54 17.24; F117 7.53 15.34 15.14; F118 9.94 13.70 16.85", "saddle 1": "O57 5.50 11.39 11.64; Si61 7.37 14.10 11.88; O78 4.00 13.34 12.27; Si81 4.94 12.45 13.33; O85 6.42 13.41 12.99; F111 4.58 13.30 14.68; F112 3.83 11.25 13.53; S114 7.28 12.97 15.13; F115 8.38 12.15 14.43; F116 7.57 12.33 16.54; F117 6.02 11.40 14.21; F118 8.18 14.23 15.34", "saddle 2": "O57 5.44 11.28 11.67; Si61 7.53 14.20 11.81; O78 3.91 13.05 12.36; Si81 4.63 12.02 13.41; O85 6.63 13.65 13.07; F111 4.18 12.83 14.74; F112 3.72 10.70 13.52; S114 7.16 13.61 14.81; F115 8.28 12.59 14.45; F116 7.72 13.59 16.37; F117 5.96 11.40 14.07; F118 7.94 14.94 14.60", "the path's end": "O57 5.15 11.10 11.51; Si61 7.59 14.35 11.76; O78 3.45 12.86 12.57; Si81 3.80 12.06 13.91; O85 6.65 13.98 13.05; F111 3.01 12.73 15.11; F112 3.59 10.50 13.95; S114 7.06 14.02 14.72; F115 7.90 12.71 14.54; F116 7.57 14.02 16.33; F117 5.31 12.15 14.34; F118 8.19 15.08 14.45"}, "run_times": ["search for the lowest product with the learned potential PET-MAD and D3(BJ), 2 runs (113 to 118 atoms): 474 to 518 s each on 16 vCPUs (AMD EPYC).", "relaxations with the learned potential PET-MAD and D3(BJ) (113 atoms): 510 s on 8 vCPUs (AMD EPYC).", "search for the step's paths with the learned potential PET-MAD and D3(BJ) (118 atoms): 7,321 s on 16 vCPUs (AMD EPYC).", "starts for a second search with the learned potential PET-MAD and D3(BJ) (118 atoms): 596 s on 8 vCPUs (AMD EPYC).", "searches for saddles and their ends with a learned potential, and not DFT (118 atoms): 162 s on one shared H100.", "single points on a second search's paths with the learned potential PET-MAD and D3(BJ) (118 atoms): 207 s on 4 vCPUs (AMD EPYC).", "first guesses at the step's saddles with the learned potential PET-MAD and D3(BJ) (118 atoms): 548 s on 16 vCPUs (AMD EPYC).", "relaxations with a learned potential, and not DFT (118 atoms): 70 s on one shared H100.", "checks of the proposed structures with the learned potential PET-MAD and D3(BJ) (118 atoms): 48 s on 8 vCPUs (AMD EPYC).", "single points of a molecule or a capped cluster in HSE06-D3(BJ), ωB97M-V, r²SCAN+rVV10, in a triple-zeta basis, in PySCF, 2 runs (5 to 16 atoms): 51 to 125 s each on 8 vCPUs (AMD EPYC).", "single points of a molecule or a capped cluster in HSE06-D3(BJ), ωB97M-V, r²SCAN+rVV10, in a triple-zeta basis, in PySCF, 4 runs (21 atoms): 171 to 200 s each on 16 vCPUs (AMD EPYC, Intel Xeon)."]}